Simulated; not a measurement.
{"formula": "PbInClF2", "space_group": "P2_1/m", "property": "refractive index and optical absorption", "method": {"name": "r²SCAN+rVV10 by independent particles, moved to HSE06's gap, without excitons, local fields, phonons or spin–orbit coupling", "program": "dft", "known_error": "In our tests on 54 crystals with direct gaps over 1.2 eV, it missed the refractive index measured below the gap by 3% on average, while Abbe numbers were about a quarter too high, and absorption near the edge was often only half the measured."}, "notes": ["If p, d or f levels of Pb form a band edge, spin–orbit coupling mixes them, which can brighten a weak or forbidden transition, though not one that parity forbids.", "The onsets share the error of HSE06's gap. In our tests on ten halides of Tl or Pb, HSE06 without spin–orbit coupling missed the measured gap by 0.3 eV on average, either way.", "In our tests on five halides of Tl or Pb, HSE06's gap with the coupling was 0.4 to 1.0 eV narrower than the measured one.", "Coordinates of k are in the reciprocal axes of the conventional cell.", "The remaining notes are on the crystal's structure and ground state.", "Without spin–orbit coupling, the gap in r²SCAN+rVV10 of a halide of Tl or Pb is typically about 10% too narrow.", "With spin–orbit coupling a gap in r²SCAN+rVV10 is usually too narrow, so it needn't be nearer the real one than the gap without."], "caution": "Some of these results are doubtful; see the notes after them.", "values": {"refractive_index_at_long_wavelengths": 2.04, "electronic_permittivity": 4.15, "refractive_index_at_589_nm": 2.14, "refractive_index_at_589_nm_by_polarisation": {"at 33° from c": 2.1, "at 48° from a": 2.14, "along b": 2.16}, "birefringence_at_long_wavelengths": 0.038, "birefringence_at_589_nm": 0.056, "abbe_number": 13, "onset_of_direct_absorption_at_1_per_μm_eV": 3.47, "onset_above_band_gap_eV": 0.29, "onset_of_direct_absorption_at_10_per_μm_eV": 3.59, "direct_absorption_at_589_nm_per_μm": 0, "efficiency_of_an_ideal_solar_cell_0.5_μm_thick_by_direct_absorption_percent": 1.3}, "structure": {"cell": {"a": 6.992, "b": 4.049, "c": 8.422, "beta": 105.78}, "sites": [["Pb", "2e", 0.1985, 0.25, 0.4195], ["In", "2e", 0.2208, 0.25, 0.9362], ["Cl", "2e", 0.5947, 0.25, 0.3409], ["F", "2e", 0.0128, 0.25, 0.629], ["F", "2e", 0.0032, 0.25, 0.1242]], "relaxed_in": "r²SCAN+rVV10", "starting_structure": "a calculated one from the Alexandria database"}, "ground_state": {"method": "r²SCAN+rVV10", "program": "dft", "energy_above_hull_meV_per_atom": 102, "magnetic_order": "none"}, "notes_on_the_results": {"notes": ["Every transition is moved up by 0.58 eV, which makes the least direct gap 3.44 eV, as in HSE06. The band gap in HSE06 is 3.19 eV, and without phonons nothing is absorbed between the two.", "The transition across r²SCAN+rVV10's least direct gap, at a point near k = (0.01, 0, 0.09), is weak: its Kane energy 2|p|²/m is 0.44 eV, as a mean over polarisations. The first transition at that point whose mean Kane energy is 1 eV or more lies 0.37 eV higher.", "The polarisations' onsets lie close together: their spread, from where one reaches 1 per μm to where all do, is 0.07 eV.", "Up to 10 eV, the mean ε₂, smoothed by 0.1 eV, has peaks of 4.6 at 4.4 eV, 3.6 at 5.3 eV and 5.3 at 7.1 eV.", "Sunlight (AM1.5G) offers 1.1 mA/cm² above the band gap of 3.19 eV, of which a film 500 nm thick on a mirror, with no reflection at its front, absorbs 0.5 by direct transitions. With only the radiative loss of a perfect absorber with that gap, a film's efficiency would be 1.3%.", "Spin–orbit coupling, which is left out, narrows the least direct gap by 0.29 eV, and may move the onsets by as much."]}, "run_times": {"this_property": ["HSE06 single point with band energies (10 atoms, 50 k-points, bands at 11 k-points): 30 s on 16 vCPUs (Intel Xeon).", "r²SCAN+rVV10 single point with independent-particle optics (10 atoms, 72 k-points, 92 bands, k·p interpolation between the k-points): 57 s on 4 vCPUs (Intel Xeon).", "r²SCAN+rVV10 single point with independent-particle optics (10 atoms, 72 k-points, 1 k-point for the optics, 20 empty bands): 30 s on 4 vCPUs (Intel Xeon).", "Together these used 14 vCPU-minutes."]}}